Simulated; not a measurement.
{"formula": "Na2CaCdSb2", "space_group": "Pmc2_1", "property": "spin–orbit splittings at the band edges", "method": {"name": "r²SCAN with spin–orbit coupling", "program": "dft", "known_error": "In our tests on 11 semiconductors with no atom heavier than tellurium, r²SCAN's split-off energies were typically 5% under the measured ones (in Carrier and Wei, arXiv:cond-mat/0403409), while its gaps are usually too narrow, and its spin splittings have had only one test against measurement (Sakano et al., arXiv:1205.3005)."}, "notes": ["The bands, and so the gap, were made self-consistent with spin–orbit coupling, with no atom moved.", "Coordinates of k are in the reciprocal axes of the conventional cell.", "The remaining notes are on the crystal's structure and ground state.", "Without spin–orbit coupling, a narrow gap in r²SCAN+rVV10 of a compound of Sb, Te, Hg or Tl can be too wide as well as too narrow.", "With spin–orbit coupling a gap in r²SCAN+rVV10 is usually too narrow, so it needn't be nearer the real one than the gap without."], "structure": {"cell": {"a": 4.657, "b": 9.086, "c": 7.797}, "sites": [["Na", "2a", 0, 0.1702, 0], ["Na", "2b", 0.5, 0.079, 0.3196], ["Ca", "2a", 0, 0.4423, 0.3729], ["Cd", "2b", 0.5, 0.3123, 0.7124], ["Sb", "2a", 0, 0.1558, 0.6022], ["Sb", "2b", 0.5, 0.3806, 0.088]], "relaxed_in": "r²SCAN+rVV10", "starting_structure": "a calculated one, made by putting other elements into a structure from the Materials Project or the Crystallography Open Database and relaxing it with the learned potential PET-OMat"}, "values": {"r²SCAN_gap_without_the_coupling_eV": 0.84, "r²SCAN_gap_with_the_coupling_eV": 0.68, "valence_top_at": "near k = (0.02, 0, 0.01)", "conduction_bottom_at": "Γ", "valence_spin_splitting_meV": 42, "valence_spin_splitting_coefficient_α_eV_Å": 1.0, "conduction_spin_splitting_meV": 0, "conduction_spin_splitting_coefficient_α_eV_Å": 0.29}, "ground_state": {"method": "r²SCAN+rVV10", "program": "dft", "energy_above_hull_meV_per_atom": 0, "magnetic_order": "none"}, "notes_on_the_results": {"notes": ["Without the coupling, neither edge is a threefold level that lies clear of the other bands, so no split-off energy is given.", "Spins at the valence edge: the band's two branches lie 42 meV apart. The edge lies 0.021 Å⁻¹ from Γ, where time reversal makes them meet, and 8.3 meV higher than the band there. Near Γ they part by 2αk, with a linear coefficient α of 1.01 eV Å along [1 0 0] and next to nothing across it. The spins keep mostly to one axis, along [0 1 0]. Their component along it makes up 100% of their squared length, with each direction of k weighted by its splitting squared. Rashba's pattern makes up 50% of the spins' squared length, with the same weights.", "Spins at the conduction edge: the band's two branches lie within 1 meV of each other. Near Γ they part by 2αk, with a linear coefficient α of 0.29 eV Å along [1 0 0], 0.15 along [0 1 0], and next to nothing at right angles to both. The spins circle round the point at right angles to k, in Rashba's pattern. Their component along any one axis makes up at most 78% of their squared length, with each direction of k weighted by its splitting squared. Rashba's pattern makes up 91% of the spins' squared length, with the same weights."]}, "run_times": {"this_property": ["r²SCAN single point, 2 runs (12 atoms): 27 s (45 k-points) and 55 s (112 k-points) on 4 vCPUs (Intel Xeon).", "r²SCAN single point with band energies (12 atoms, 72 k-points, bands at 87 k-points): 16 s on 16 vCPUs (AMD EPYC).", "r²SCAN single point with band energies (12 atoms, 72 k-points, bands at 8 k-points): 39 s on 4 vCPUs (Intel Xeon).", "r²SCAN+SOC single point with band energies (12 atoms, 54 k-points, with a search for the band edges over many further k-points): 70 s on 16 vCPUs (Intel Xeon).", "Together these used 31 vCPU-minutes."]}}